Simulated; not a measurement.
{"material": "amorphous Si₂N₂O", "defect": "V in place of Si", "method": "These results are calculated by density functional theory, in the hybrid HSE06 unless a key names another functional. The film is modelled by 6 periodic cells, with no surface, which were chosen from 32 for a low energy, a wide gap and few dangling bonds. First the learned potential PET-MAD-S 1.6 quenched 1 from the melt at about 60 K/ps, with springs to keep hot anions from pairing; learned NEP potentials quenched 5 from the melt at about 4 K/ps and a chosen density, with springs against gas molecules, and the learned PET-MAD-S 1.6 annealed those. r²SCAN then aged each by keeping whichever of over 100 local disturbances lowered it, and r²SCAN+rVV10 relaxed it to zero stress. Plain r²SCAN then relaxed its atoms once more. Each site is a random Si atom of a cell. The film only relaxes about the defect, and isn't melted or annealed with it, so an impurity that was there during growth may be bonded otherwise. Our plane-wave PAW DFT code relaxed each charge at fixed volume and spin, first in r²SCAN (500 eV) from distorted starts and from the neighbouring charges' structures, and then in HSE06 (450 eV) from the best of those, at the k-point (¼, ¼, ¼), with Γ too for the band edges. Spin–orbit coupling and zero-point motion are left out. Charged cells have Kumagai and Oba's correction, and vertical levels that of Gake et al., both in our own code, with the film's dielectric constants from perturbation theory in r²SCAN, at Γ in one to three of its cells.", "known_error": "In our tests, mostly on vacancies, H and main-group guests in oxides and nitrides, a site's thermodynamic level in HSE06 moved by 0.05 eV in VASP at the same structures (root mean square), by 0.2 in a cell four times as large, and by 0.2 with 60% more starts, which moved a mean of six sites by 0.1. Most hardly moved, and a few by 1 eV or more. Those starts moved HSE06's vertical levels by 0.4 eV, and formation energies in both HSE06 and r²SCAN by 0.2, apart from two sites in Si₃N₄. Where we compared them, HSE06's gaps of such cells lay from about 1.5 eV under measured ones (SiO₂ and AlN) to about 1 over (Nb₂O₅), so whether a level near an edge is in a real film's gap isn't settled.", "check_against_measurements": "We found no measured level of an identified defect in an amorphous nitride. In HSE06, eleven vertical levels in amorphous oxides were 0.9 eV from measured absorption, photoemission and detrapping energies (root mean square), which misses our bar of 0.6, though an absorption also has the attraction that these leave out. The error in a change was 1.2 eV, against 2.1 for predicting none. HSE06's thermodynamic levels in two silicate glasses failed against redox potentials in melts: under 80% of pairs were in order, and changes were worse than predicting none. A melt compensates each charge and these cells don't, and the errors follow the defect's charge, by about 1 eV for each unit.", "definitions": "A level is the Fermi level at which two relaxed charges are equal in energy, whatever barrier lies between them. A vertical level keeps the atoms of its first charge, and has no attraction between electron and hole. Each method's edges are its own highest filled and lowest empty levels of the same cell with nothing added. They can be tail states, and they and the film's own traps can lie on the miscoordinated atoms that a fast quench leaves. U is the level at which a charge gains an electron less that at which it loses one. It is given only at sites where every carrier is on or beside the defect, and the spin on the V changes in both steps with no bond between anions made or broken, so its mean needn't be the difference of the mean levels. A carrier counts as spread if under about half of it lies in a sphere of 15 atoms' volume. So small a cell can't hold a shallow, hydrogen-like state. A state with no unpaired electron is spin-restricted. Each method has its own state of each charge, which is the lowest that it found, except that one with a spread carrier has to be 0.7 eV lower to count, and one with a carrier trapped elsewhere 0.5 eV. Charges that weren't tried can be lower, as the film itself can trap further carriers. A bond is any contact within 0.45 Å of the covalent radii's sum that no third atom bridges at over 80°. Formation energies have the Fermi level at the method's own valence edge, and exchange atoms with bcc V and Si. They leave out what the glass itself gained, where undoing the defect shows a gain. If the V held all the change, its formal valence would be the charge plus 4.", "charges_tried": ["+1", "0", "−1", "−2"], "sites": 6, "levels": [{"charges": "+1/0", "above_valence_edge_in_hse06_ev": {"mean": 0.72, "standard_deviation": 0.49, "sites": 6}, "below_conduction_edge_in_hse06_ev": {"mean": 3.96, "standard_deviation": 0.38, "sites": 6}, "above_valence_edge_by_site_in_hse06_ev": [1.34, 1.05, 0.2, 0.39, 0.29, 1.06], "above_valence_edge_where_all_carriers_are_on_or_beside_the_defect_in_hse06_ev": {"mean": 0.81, "standard_deviation": 0.49, "sites": 5}, "above_valence_edge_in_r2scan_ev": {"mean": 0.39, "standard_deviation": 0.57, "sites": 6}, "notes_on_hse06": ["At 1 of the 6 sites a carrier lies mainly on the film's atoms beyond the defect's first neighbours at charge +1, in a trap that the film has anyway or that the defect made."]}, {"charges": "0/−1", "above_valence_edge_in_hse06_ev": {"mean": 2.23, "standard_deviation": 0.58, "sites": 6}, "below_conduction_edge_in_hse06_ev": {"mean": 2.45, "standard_deviation": 0.53, "sites": 6}, "above_valence_edge_by_site_in_hse06_ev": [2.8, 1.85, 1.96, 2.53, 1.4, 2.85], "above_valence_edge_in_r2scan_ev": {"mean": 1.89, "standard_deviation": 0.54, "sites": 6}}, {"charges": "−1/−2", "above_valence_edge_in_hse06_ev": {"mean": 4.18, "standard_deviation": 0.69, "sites": 6}, "below_conduction_edge_in_hse06_ev": {"mean": 0.51, "standard_deviation": 0.61, "sites": 6}, "above_valence_edge_by_site_in_hse06_ev": [5.2, 3.98, 4.32, 4.62, 3.28, 3.68], "above_valence_edge_where_all_carriers_are_on_or_beside_the_defect_in_hse06_ev": {"mean": 4.28, "standard_deviation": 0.72, "sites": 5}, "above_valence_edge_in_r2scan_ev": {"mean": 3.48, "standard_deviation": 0.74, "sites": 6}, "notes_on_hse06": ["At 2 of the 6 sites it lies above the conduction edge, so charge −2 is at best metastable.", "At 1 of the 6 sites a carrier lies mainly on the film's atoms beyond the defect's first neighbours at charge −2, in a trap that the film has anyway or that the defect made."]}], "vertical_levels": [{"from_charge": "+1", "to_charge": "0", "above_valence_edge_in_hse06_ev": {"mean": 1.89, "standard_deviation": 0.77, "sites": 5}, "below_conduction_edge_in_hse06_ev": {"mean": 2.79, "standard_deviation": 0.73, "sites": 5}, "above_valence_edge_by_site_in_hse06_ev": [2.24, 2.89, 1.14, 1.08, null, 2.11], "notes_on_hse06": ["At 1 of the 6 sites there is no value, as a carrier lay away from the defect, the orbital nearest the gap wasn't the defect's, the changed state wasn't found on it, or a calculation failed. The mean leaves such sites out."]}, {"from_charge": "0", "to_charge": "+1", "above_valence_edge_in_hse06_ev": {"mean": 0.28, "standard_deviation": 0.29, "sites": 2}, "below_conduction_edge_in_hse06_ev": {"mean": 4.59, "standard_deviation": 0.07, "sites": 2}, "above_valence_edge_by_site_in_hse06_ev": [0.49, null, null, null, null, 0.08], "notes_on_hse06": ["At 4 of the 6 sites there is no value, as a carrier lay away from the defect, the orbital nearest the gap wasn't the defect's, the changed state wasn't found on it, or a calculation failed. The mean leaves such sites out."]}, {"from_charge": "0", "to_charge": "−1", "above_valence_edge_in_hse06_ev": {"mean": 3.17, "standard_deviation": 0.57, "sites": 6}, "below_conduction_edge_in_hse06_ev": {"mean": 1.51, "standard_deviation": 0.53, "sites": 6}, "above_valence_edge_by_site_in_hse06_ev": [3.71, 2.77, 2.98, 3.4, 2.36, 3.8]}, {"from_charge": "−1", "to_charge": "0", "above_valence_edge_in_hse06_ev": {"mean": 1.32, "standard_deviation": 0.59, "sites": 6}, "below_conduction_edge_in_hse06_ev": {"mean": 3.37, "standard_deviation": 0.51, "sites": 6}, "above_valence_edge_by_site_in_hse06_ev": [1.89, 0.98, 0.92, 1.67, 0.51, 1.93]}, {"from_charge": "−1", "to_charge": "−2", "above_valence_edge_in_hse06_ev": {"mean": 5.14, "standard_deviation": 0.35, "sites": 4}, "below_conduction_edge_in_hse06_ev": {"mean": -0.55, "standard_deviation": 0.47, "sites": 4}, "above_valence_edge_by_site_in_hse06_ev": [null, 5.07, 5.33, 5.48, 4.69, null], "notes_on_hse06": ["At 2 of the 6 sites there is no value, as a carrier lay away from the defect, the orbital nearest the gap wasn't the defect's, the changed state wasn't found on it, or a calculation failed. The mean leaves such sites out.", "At 3 of the 6 sites it lies within the conduction band."]}, {"from_charge": "−2", "to_charge": "−1", "above_valence_edge_in_hse06_ev": {"mean": 2.91, "standard_deviation": 1.04, "sites": 5}, "below_conduction_edge_in_hse06_ev": {"mean": 1.78, "standard_deviation": 1.03, "sites": 5}, "above_valence_edge_by_site_in_hse06_ev": [3.69, 2.91, 3.17, 3.66, 1.14, null], "notes_on_hse06": ["At 1 of the 6 sites there is no value, as a carrier lay away from the defect, the orbital nearest the gap wasn't the defect's, the changed state wasn't found on it, or a calculation failed. The mean leaves such sites out."]}], "u_by_charge_in_hse06_ev": {"0": {"mean": 1.59, "standard_deviation": 0.5, "sites": 5}, "−1": {"mean": 2.17, "standard_deviation": 0.21, "sites": 5}}, "states_in_hse06": [{"charge": "+1", "sites_by_where_its_carriers_lie": {"on or beside the defect": 5, "some trapped elsewhere in the film": 1}, "sites_where_it_is_the_lowest_of_the_charges_tried_somewhere_in_the_gap": 6, "sites_by_unpaired_electrons": {"0": 5, "2": 1}, "sites_by_element_with_most_spin": {"V": 1}, "the_guests_spin_and_bonds_are_of": "the 5 of these sites with no carrier elsewhere", "bonds_of_the_added_V": {"N": {"mean_number": 3.0, "mean_length_angstrom": 1.8}, "O": {"mean_number": 1.2, "mean_length_angstrom": 1.77}}, "formation_energy_in_r2scan_ev": {"mean": 0.69, "standard_deviation": 0.57, "sites": 6}}, {"charge": "0", "sites_by_where_its_carriers_lie": {"on or beside the defect": 6}, "sites_where_it_is_the_lowest_of_the_charges_tried_somewhere_in_the_gap": 6, "sites_by_unpaired_electrons": {"1": 6}, "sites_by_element_with_most_spin": {"V": 6}, "spin_on_the_added_V_where_the_state_has_unpaired_electrons": {"mean": 0.98, "standard_deviation": 0.04, "sites": 6}, "bonds_of_the_added_V": {"N": {"mean_number": 3.2, "mean_length_angstrom": 1.87}, "O": {"mean_number": 1.0, "mean_length_angstrom": 1.84}}, "formation_energy_in_r2scan_ev": {"mean": 1.08, "standard_deviation": 0.59, "sites": 6}}, {"charge": "−1", "sites_by_where_its_carriers_lie": {"on or beside the defect": 6}, "sites_where_it_is_the_lowest_of_the_charges_tried_somewhere_in_the_gap": 6, "sites_by_unpaired_electrons": {"2": 6}, "sites_by_element_with_most_spin": {"V": 6}, "spin_on_the_added_V_where_the_state_has_unpaired_electrons": {"mean": 1.83, "standard_deviation": 0.03, "sites": 6}, "bonds_of_the_added_V": {"N": {"mean_number": 3.2, "mean_length_angstrom": 1.96}, "O": {"mean_number": 1.0, "mean_length_angstrom": 1.9}}, "formation_energy_in_r2scan_ev": {"mean": 2.98, "standard_deviation": 0.93, "sites": 6}}, {"charge": "−2", "sites_by_where_its_carriers_lie": {"on or beside the defect": 5, "some trapped elsewhere in the film": 1}, "sites_where_it_is_the_lowest_of_the_charges_tried_somewhere_in_the_gap": 4, "sites_by_unpaired_electrons": {"3": 4, "1": 2}, "sites_by_element_with_most_spin": {"V": 6}, "the_guests_spin_and_bonds_are_of": "the 5 of these sites with no carrier elsewhere", "spin_on_the_added_V_where_the_state_has_unpaired_electrons": {"mean": 2.27, "standard_deviation": 0.6, "sites": 5}, "bonds_of_the_added_V": {"N": {"mean_number": 3.4, "mean_length_angstrom": 2.08}, "O": {"mean_number": 1.0, "mean_length_angstrom": 1.99}, "Si": {"mean_number": 0.2, "mean_length_angstrom": 2.77}}, "formation_energy_in_r2scan_ev": {"mean": 6.46, "standard_deviation": 1.45, "sites": 6}}], "film": {"cells": 6, "atoms_in_a_cell": {"N": 44, "O": 22, "Si": 44}, "atoms_of_all_its_cells_by_number_of_bonds_in_r2scan": {"N": {"2": 3, "3": 257, "4": 4}, "O": {"2": 128, "3": 4}, "Si": {"4": 259, "5": 5}}, "density_in_r2scan_rvv10_g_per_cm3": 2.84, "static_dielectric_constant_in_r2scan": 6.31, "electronic_dielectric_constant_in_r2scan": 3.33, "gap_in_hse06_ev": 4.68, "gap_in_r2scan_ev": 3.73, "cells_found_to_trap_one_hole_stably_with_nothing_added_in_hse06": "6 of 6", "level_of_that_hole_above_valence_edge_in_hse06_ev": {"mean": 0.44, "standard_deviation": 0.3, "sites": 6}, "cells_found_to_trap_one_electron_stably_with_nothing_added_in_hse06": "6 of 6", "level_of_that_electron_above_valence_edge_in_hse06_ev": {"mean": 3.75, "standard_deviation": 0.5, "sites": 6}}, "run_times": ["a batch of r²SCAN relaxations in our DFT code, 94 runs (110 atoms): 11 to 1,166 s each on 16 vCPUs (AMD EPYC).", "a batch of r²SCAN single points in our DFT code, 6 runs (110 atoms): 8 to 13 s each on 16 vCPUs (AMD EPYC).", "a batch of HSE06 relaxations in our DFT code, 36 runs (110 atoms): 49 to 1,224 s each on 16 vCPUs (AMD EPYC, Intel Xeon).", "a batch of HSE06 single points in our DFT code, 12 runs (110 atoms): 23 to 961 s each on 16 vCPUs (AMD EPYC)."]}